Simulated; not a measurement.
{"formula": "NaAgCl3", "space_group": "R-3c", "property": "optical response and colour of a metal", "method": {"name": "r²SCAN", "program": "dft", "known_error": "In our tests on 21 metals, its reflectance near 633 nm missed the measured one by 4 percentage points in the median, but by 19 to 28 in copper, TiN and AuAl₂, and in an earlier test by 38 in VN."}, "notes": ["The spectrum is that of independent particles, without local fields or spin–orbit coupling. The free electrons' damping isn't calculated, but taken as 0.1 eV. The transitions between bands are smeared by 0.1 eV, and their lifetimes, which would smooth peaks and dips, are left out.", "A reflectance is a flat surface's at normal incidence, and the colour is that of its mirror reflection in daylight. They and ε are means over polarisations. The film is free-standing and has that mean ε, and the sunlight is AM1.5G. The sphere is far smaller than the wavelength, and a value for a range is a mean over photon energy. The dip is the lowest clear local minimum from 390 to 750 nm, and its place is only rough.", "r²SCAN puts the filled d bands of Ag too high, so any transitions from them begin too low, in a true metal by some tenths of an eV.", "The lowest plasmon is taken as the first energy at which ε₁ rises through zero with an ε₂ under 2, or under 5 if that zero is sharp. The strongest peak of energy loss can lie far higher. Over 8 eV ε₁ often grazes zero, so the plasmon can be many eV wide, and another zero could have counted. Its energy hasn't been tested against measurement."], "caution": "The crystal's structure or ground state is in some doubt; see the notes after the results.", "structure": {"cell": {"a": 6.92, "c": 17.111}, "sites": [["Na", "6a", 0, 0, 0.25], ["Ag", "6b", 0, 0, 0], ["Cl", "18e", 0.3998, 0, 0.25]], "relaxed_in": "r²SCAN", "starting_structure": "a guess, made by putting other elements into another crystal's structure, and relaxing or resizing it with learned potentials"}, "values": {"unscreened_plasma_energy_of_free_electrons_eV": 2.85, "least_unscreened_plasma_energy_over_polarisations_eV": 2.78, "polarisation_of_plasmon_and_onset": "none, as they are those of the mean ε", "lowest_plasmon_eV": 13.77, "interband_onset_eV": null, "reflectance_percent": {"450 nm": 11, "550 nm": 16, "633 nm": 16, "650 nm": 15}, "permittivity_at_633_nm": {"ε1": 0.79, "ε2": 2.5}, "dip_in_reflectance": {"wavelength_nm": 390, "reflectance_percent": 0}, "interband_ε2": {"0.5 eV": 10, "0.75 eV": 6.1, "1 eV": 2.8, "1.25 eV": 1.7, "1.5 eV": 1.5, "2 eV": 2.5, "3 eV": 0.5, "5 eV": 0.03}, "colour_CIELAB": {"L*": 48, "a*": -4, "b*": 14, "C*": 14}, "sunlight_absorbed_by_an_opaque_piece_percent": 66, "daylight_through_a_10_nm_film_percent": 79, "width_of_hyperbolic_range_eV": 0.0, "absorption_of_a_small_sphere_in_water_um2_per_um3": {"400 to 700 nm": 21, "700 to 1350 nm": 31}, "mean_interband_ε2_from_800_to_2500_nm": 4.0}, "ground_state": {"method": "r²SCAN", "program": "dft", "energy_above_hull_meV_per_atom": 28, "magnetic_order": "none"}, "notes_on_the_results": {"notes": ["The free electrons' plasma energy is 2.85 eV (2.8 across c and 3.0 along c). The mean ε₁ first rises through zero at 1.62 eV, but with an ε₂ of 2.1 that is too damped to count as a plasmon. With such a loss a zero counts only if its width is under a fifth of its energy, and this one's width is more than that energy. The lowest zero that is sharp, or has little loss, is the plasmon at 13.77 eV. By axis, the lowest plasmons are: none under 8 eV (a zero at 1.53 eV is too damped) across c and 1.70 eV along c.", "Up to 8 eV, the mean ε₂ of the transitions between bands has local peaks of 2.5 at 2.0 eV and 2.0 at 6.2 eV. It is already over 1 at 0.3 eV, the lowest energy that is looked at, so no onset is given. But it falls under 1 higher up. Counting only energies below 5 eV, it stays there longest from 2.84 eV, and that stretch ends at 5.73 eV. A clear window, in which it stays under 1 just above the plasmon, is looked for only where the plasmon lies under 5 eV.", "Between 0.5 and 5 eV, a small sphere of it in water absorbs with its most prominent peak at 1.29 eV, where its cross-section for each volume is 64 μm² per μm³ and ε is −3.6 + 1.7i for the polarisation that absorbs most. The sphere's plasmon needs ε₁ near −3.5 and a small ε₂.", "From 2.15 eV to 2.60 eV, ε₁ is negative for one polarisation and positive for another, and that is the widest of several such stretches. But to count as hyperbolic it has to be larger in size than ε₂ in both, and no such range is 0.05 eV wide. Within that stretch it comes nearest at 2.44 eV, where ε is 0.71 + 2.0i across c and −0.16 + 1.7i along c.", "The remaining notes are on the crystal's structure and ground state.", "The crystal lies 28 meV per atom above another structure of this formula, one built by analogy with a form of NaCuF₃, in space group P2_1/c.", "By the formula's charges, there are holes on its Ag or its anions, which r²SCAN may spread too far. So the real crystal may have moments or a gap, as most other salts with such holes do in our calculations."]}, "run_times": {"this_property": ["r²SCAN single point with independent-particle optics (10 atoms, 320 k-points, 117 bands, k·p interpolation between the k-points): 97 s on 4 vCPUs (Intel Xeon)."]}}